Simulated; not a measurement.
{"formula": "NiFeS4", "space_group": "P2_1/c", "property": "phonon spectrum", "method": {"name": "harmonic phonons by finite displacements in r²SCAN", "program": "The DFT code for the forces and phonopy 4.13 for the interpolation, with our own scripts for the force constants and sums", "known_error": "In our tests of r²SCAN on magnetic insulators, mostly with a U, the highest optical frequency at Γ, without any longitudinal shift, was typically 1% from the measured one and at worst 35% (17 crystals), and the entropy, which lacks the spins' part, up to 22% too low (4)."}, "notes": ["The force constants are from frozen waves at 8 distinct wavevectors, on a superlattice that is at least 11 Å across.", "The LO–TO splitting is from Born charges and ε∞ found by perturbation theory with PBEsol+U, on the crystal as relaxed in PBEsol+U, with a U of 3.5 eV on Fe and 6.2 eV on Ni, so the longitudinal modes and the highest frequency are less sure than the rest.", "The sums over the modes are given whether or not the crystal survives to each temperature, and leave out anharmonicity, thermal expansion and the spins' part.", "An instability between the calculated wavevectors could be missed, as could a weak one to a uniform strain.", "The Debye temperature is that of a Debye spectrum with the same mean frequency, and can lie far from the usual one, which rests on the sound waves.", "The dispersion's lines are in the reciprocal axes of the conventional cell, and run from Γ up to the wave that doubles the primitive cell. A point with * is interpolated, which is least sure for the lowest branches, and can make a real mode imaginary. At ζ = 0 the longitudinal modes have their shift for that direction.", "Wavevectors q are in the reciprocal axes of the conventional cell.", "The remaining notes are on the crystal's structure and ground state.", "r²SCAN's large moments can open a gap in a chalcogenide or pnictide of Fe, Co or Ni that is really a metal, as FeSe is, though a real gap may also be over twice as wide.", "r²SCAN can choose the wrong magnetic order, or give one to a crystal that really has none."], "structure": {"cell": {"a": 5.556, "b": 5.537, "c": 5.532, "beta": 89.83}, "sites": [["Ni", "2a", 0, 0, 0], ["Fe", "2d", 0.5, 0, 0.5], ["S", "4e", 0.1187, 0.1037, 0.6039], ["S", "4e", 0.4001, 0.6173, 0.6176]], "relaxed_in": "r²SCAN", "starting_structure": "a calculated one from the Materials Project"}, "values": {"has_imaginary_modes": false, "highest_frequency_cm-1": 472, "optical_frequencies_at_gamma_cm-1": [160, 165, 171, 172, 179, 195, 202, 239, 246, 273, 281, 288, 295, 298, 309, 310, 313, 315, 321, 323, 332, 333, 335, 335, 340, 345, 350, 362, 364, 402, 431, 463, 466], "frequencies_at_zone_boundary_cm-1": {"q = (1/2, 0, 0)": [117, 120, 121, 122, 166, 172, 179, 185, 194, 233, 237, 245, 254, 260, 275, 285, 291, 291, 302, 305, 310, 314, 324, 327, 327, 337, 341, 343, 361, 362, 366, 374, 409, 430, 466, 472], "q = (0, 0, 1/2)": [117, 117, 123, 123, 178, 178, 187, 187, 204, 204, 227, 227, 268, 268, 278, 278, 294, 294, 300, 300, 317, 317, 327, 327, 334, 334, 344, 344, 357, 357, 362, 362, 428, 428, 463, 463], "q = (0, 1/2, 0)": [119, 119, 121, 121, 178, 178, 191, 191, 202, 202, 222, 222, 263, 263, 279, 279, 293, 293, 308, 308, 319, 319, 325, 325, 337, 337, 344, 344, 348, 348, 368, 368, 426, 426, 465, 465], "q = (1/2, 1/2, 0)": [149, 149, 170, 170, 171, 171, 181, 181, 216, 216, 227, 227, 243, 243, 264, 264, 290, 290, 295, 295, 312, 312, 322, 322, 338, 338, 341, 341, 365, 365, 367, 367, 429, 429, 470, 470], "q = (1/2, 0, 1/2)": [150, 150, 168, 168, 170, 170, 183, 183, 213, 213, 231, 231, 244, 244, 275, 275, 279, 279, 297, 297, 306, 306, 320, 320, 340, 340, 348, 348, 359, 359, 367, 367, 430, 430, 469, 469], "q = (0, 1/2, 1/2)": [157, 157, 164, 164, 167, 167, 192, 192, 195, 195, 242, 242, 246, 246, 267, 267, 275, 275, 291, 291, 314, 314, 325, 325, 332, 332, 355, 355, 357, 357, 368, 368, 435, 435, 463, 463], "q = (1/2, 1/2, 1/2)": [165, 165, 171, 171, 184, 184, 210, 210, 219, 219, 228, 228, 239, 239, 251, 251, 256, 256, 272, 272, 323, 323, 333, 333, 334, 334, 348, 348, 359, 359, 368, 368, 436, 436, 470, 470]}, "dispersion_cm-1": {"(ζ, 0, 0)": {"ζ = 0": [0, 0, 0, 160, 165, 172, 173, 179, 195, 205, 239, 246, 274, 281, 288, 295, 298, 309, 310, 313, 316, 321, 323, 332, 333, 335, 335, 342, 345, 350, 364, 364, 402, 431, 463, 466], "ζ = 1/4*": [64, 64, 107, 158, 159, 170, 172, 178, 202, 216, 235, 243, 263, 273, 280, 289, 298, 301, 306, 311, 316, 317, 324, 326, 329, 330, 338, 344, 353, 360, 366, 370, 406, 430, 464, 469], "ζ = 1/2": [117, 120, 121, 122, 166, 172, 179, 185, 194, 233, 237, 245, 254, 260, 275, 285, 291, 291, 302, 305, 310, 314, 324, 327, 327, 337, 341, 343, 361, 362, 366, 374, 409, 430, 466, 472]}, "(0, ζ, 0)": {"ζ = 0": [0, 0, 0, 160, 165, 171, 173, 182, 195, 202, 239, 246, 273, 282, 288, 295, 298, 309, 310, 313, 315, 323, 323, 332, 333, 335, 335, 340, 350, 350, 362, 364, 402, 431, 463, 466], "ζ = 1/4*": [64, 66, 110, 154, 159, 177, 179, 188, 194, 200, 232, 237, 272, 273, 280, 283, 298, 307, 308, 312, 318, 319, 321, 328, 332, 336, 338, 342, 348, 357, 358, 373, 412, 431, 464, 465], "ζ = 1/2": [119, 119, 121, 121, 178, 178, 191, 191, 202, 202, 222, 222, 263, 263, 279, 279, 293, 293, 308, 308, 319, 319, 325, 325, 337, 337, 344, 344, 348, 348, 368, 368, 426, 426, 465, 465]}, "(0, 0, ζ)": {"ζ = 0": [0, 0, 0, 160, 165, 173, 173, 179, 195, 202, 239, 246, 274, 281, 288, 297, 298, 309, 310, 313, 317, 321, 323, 332, 333, 335, 335, 343, 345, 350, 364, 364, 402, 431, 463, 466], "ζ = 1/4*": [64, 66, 111, 154, 157, 175, 185, 187, 193, 201, 228, 244, 263, 275, 282, 290, 300, 302, 308, 311, 317, 318, 320, 326, 332, 338, 338, 342, 347, 353, 363, 371, 415, 429, 463, 465], "ζ = 1/2": [117, 117, 123, 123, 178, 178, 187, 187, 204, 204, 227, 227, 268, 268, 278, 278, 294, 294, 300, 300, 317, 317, 327, 327, 334, 334, 344, 344, 357, 357, 362, 362, 428, 428, 463, 463]}}, "density_of_states": {"bin_width_cm-1": 25, "percent_of_modes": [0, 0, 0, 1, 2, 3, 8, 8, 6, 7, 8, 9, 12, 13, 12, 0, 1, 4, 6]}, "mean_frequency_cm-1": 285, "mean_frequency_by_element_cm-1": {"Ni": 185, "Fe": 264, "S": 315}, "debye_temperature_of_the_mean_frequency_K": 546, "widest_gap_cm-1": 27, "branch_groups": [{"branches": 32, "range_cm-1": [0, 376], "kinetic_energy_percent": {"S": 63, "Ni": 19, "Fe": 18}}, {"branches": 2, "range_cm-1": [402, 436], "kinetic_energy_percent": {"S": 96}}, {"branches": 2, "range_cm-1": [463, 472], "kinetic_energy_percent": {"S": 98}}], "zero_point_energy_meV_per_atom": 52.9, "vibrational_free_energy_meV_per_atom": {"50 K": 53, "100 K": 52, "200 K": 43, "298 K": 26, "600 K": -66, "1000 K": -245}, "vibrational_entropy_J_per_K_mol_atoms": {"50 K": 0.5, "100 K": 3.7, "200 K": 12.8, "298 K": 20.6, "600 K": 36.5, "1000 K": 48.9}, "isochoric_heat_capacity_J_per_K_mol_atoms": {"50 K": 1.7, "100 K": 8.3, "200 K": 17.6, "298 K": 21.2, "600 K": 23.9, "1000 K": 24.6}, "isochoric_specific_heat_at_298_K_J_per_g_K": 0.523, "mean_on_site_force_constant_N_per_m": {"Ni": 127, "Fe": 249, "S": 200}, "rms_displacement_along_one_axis_at_298_K_Å": {"Ni": 0.069, "Fe": 0.055, "S": 0.062}, "rms_displacement_along_one_axis_at_0_K_Å": {"Ni": 0.041, "Fe": 0.036, "S": 0.043}, "rms_displacement_by_axis_at_298_K_Å": {"Ni": {"a": 0.071, "b": 0.068, "c": 0.068}, "Fe": {"a": 0.056, "b": 0.055, "c": 0.055}, "S": {"a": 0.062, "b": 0.062, "c": 0.062}}}, "ground_state": {"method": "r²SCAN", "program": "dft", "energy_above_hull_meV_per_atom": 14, "magnetic_order": "antiferromagnetic"}, "notes_on_the_results": {"notes": ["The optical frequencies at Γ are without the shift of the longitudinal modes, which takes none above the highest.", "The zone's boundary is listed only where a wave doubles the cell. The softest mode there has 62% of its kinetic energy on Ni and 38% on S, and moves the atoms mostly along c. Ni moves furthest.", "The forces are those of its calculated antiferromagnetic order at 0 K."]}, "run_times": {"this_property": ["r²SCAN single point, 91 runs (spin-polarised): from 39 s (12 atoms, 384 k-points) to 3.0 min (24 atoms, 192 k-points) on 16 vCPUs, summing to 2.5 h.", "PBEsol+U single point (12 atoms, 48 k-points, spin-polarised): 11 s on 4 vCPUs (AMD EPYC).", "PBEsol+U single point (12 atoms, 250 k-points, spin-polarised): 15 s on 16 vCPUs (AMD EPYC).", "PBEsol+U relaxation (12 atoms, 48 k-points, spin-polarised, 5 steps): 5 s on 16 vCPUs (AMD EPYC).", "PBEsol+U single point with band energies, 2 runs (12 atoms, 250 k-points, spin-polarised): 18 s (bands at 37 k-points) and 24 s (bands at 195 k-points) on 16 vCPUs (AMD EPYC).", "PBEsol+U DFPT permittivity and Born charges with their ground state (12 atoms, 128 k-points, further k-points of its own for the field's response, spin-polarised): 1.9 min on 16 vCPUs (AMD EPYC).", "phonopy, phonon spectrum and thermal properties from given force constants (12 atoms): 4 s on 4 vCPUs (AMD EPYC).", "phonopy, phonon density of states from given force constants (12 atoms): 3 s on 4 vCPUs (AMD EPYC).", "phonopy, phonon dispersion from given force constants (12 atoms): 2 s on 4 vCPUs (AMD EPYC).", "Together these used 40 vCPU-hours."]}}